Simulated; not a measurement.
{"title": "HF replacing OH on (*O)₃Zr(OH), with H₂O as the proton's relay, on α-cristobalite SiO₂(101) with 4.9 single silanols per nm²", "sort": "exchange of an end group", "process": "chemical etching, by neutral molecules or atoms in a vacuum, with no ions, light or solvent", "equation": "(*O)₃Zr(OH) + HF(g) + H₂O(g) → (*O)₃ZrF + H₂O(g) + H₂O(g)", "notation": "A star marks an atom that is bound to the rest of the solid, a dot a dangling bond, and (g) one molecule or atom in the gas.", "surface": "α-cristobalite SiO₂(101) with 4.9 single silanols per nm². Zr took the place of the reacting Si atom.", "molecules": ["HF, hydrogen fluoride", "H₂O, water"], "series": [{"series": "A molecule breaks one of a surface atom's bonds (the etchant: HF; the surface: α-cristobalite SiO₂(101) with 4.9 single silanols per nm²; the site: 1; the bond: to OH; the atom's end groups: (OH); the atom's bonds to the solid: 3; the reacting element: Zr)", "what_changes": "the proton's relay", "here": "H₂O"}, {"series": "A molecule breaks one of a surface atom's bonds (the etchant: HF; the proton's relay: H₂O; the surface: α-cristobalite SiO₂(101) with 4.9 single silanols per nm²; the site: 1; the bond: to OH; the atom's end groups: (OH); the atom's bonds to the solid: 3)", "what_changes": "the reacting element", "here": "Zr"}], "method": {"slab": "The slab was cut from the bulk crystal, with two sheets of tetrahedra. Its lowest layers are held at the bulk's places, and their cut bonds are capped with H. Its top was annealed with the learned potential PET-MAD-S 1.6, and r²SCAN+rVV10 then chose among several forms. For this record DFT relaxed all but the 40 held atoms of the slab's 112 (ZrSi₃₁H₁₆O₆₄), in a periodic cell of 12.86 by 12.86 Å at 99° (1.63 nm²) that is 25 Å high. The cell's sides and the held atoms' places were set beforehand, with our DFT code, another plane-wave PAW code.", "dft": "Plane-wave PAW DFT in VASP 6.6.1, with a cutoff of 500 eV, the Γ point alone, Gaussian smearing of 0.01 eV and a dipole correction. Each gas is one molecule in a box, at the same cutoff. The PAW datasets are VASP's F_GW_new, H_GW, O_GW_new, Si and Zr_sv_GW, whose projectors are applied in real space on slabs. Structures were converged on r²SCAN+rVV10's own forces, to 0.03 eV/Å unless a doubt says otherwise, by our optimiser, in which a learned potential only chooses the next point. Each energy is then a single point from a fresh start, with its total moment held at a whole number. Where a closed shell on a slab had orbitals that polarise easily, or a narrow gap, a start with opposed moments was tried too, and a triplet if that won, if the gap was narrow or, in r²SCAN+rVV10, if one atom had filled and empty levels close together. A molecule with a small gap was tried at other total moments. Other methods began from r²SCAN+rVV10's moments, and on a slab kept an open shell's total. The lowest state is given, and that search can miss a lower one. The values in HSE06-D3(BJ), rev-vdW-DF2 and RPBE are such single points on r²SCAN+rVV10's structures, and not those methods' own minima or saddles. RPBE has no dispersion term, so can put a state that dispersion binds, as it does a large adsorbed molecule, far too high. Short launches in RPBE start each run, seed its spins, and print the charges of r²SCAN+rVV10's orbitals, which they then hold still. Their energies and forces, of which VASP can warn, aren't used. HSE06's exact exchange is on VASP's coarser grid (PRECFOCK = Fast), which by an estimate puts about 1% of such cases off by 0.02 to 0.05 eV, or over 10% of a small value.", "search": "Paths were searched with the potential PET-MAD (PET-MAD-S 1.6, learned from r²SCAN without spin), with D3(BJ) added. From 1 choice of reacting atoms it relaxed 162 poses with the bonds half made, tried to climb from 13 of them to saddles, and drove the bonds from 16 other starts, and found 17 paths, repeats included. 6 of the lowest paths were then tried in DFT. The record gives one that runs downhill from the gas if there is one, and otherwise the lowest, preferring those without side reactions. Each saddle has a negative curvature in DFT, and was followed down on both sides. A lower path, or another reaction altogether, may exist. Any barrier between the gas and the path's start wasn't searched for in DFT. Beside those counts, a second search from 30 new starts, with another learned potential, offered DFT one further path. The path that is given came from it. The lowest product was also sought by a second search, from new starts. Adsorbed forms were then sought again, by 234 relaxations on PET-MAD, this time also keeping those in which a proton passes to a base. DFT relaxed 1 of the new forms.", "clusters": "A value “on a cluster” is the slab's in HSE06-D3(BJ), plus the named method's less HSE06-D3(BJ)'s on H7FO5Zr, which is cut from each structure around the reacting atoms, with H on its 3 cut bonds. A gas is its own cluster. Those runs are PySCF's, all-electron and scalar-relativistic (X2C), with density fitting and no counterpoise correction. The functionals are in x2c-TZVPPall with added diffuse functions, and the VV10 and rVV10 terms are evaluated on densities that were converged without them. CCSD(T) is on restricted Hartree–Fock orbitals in x2c-TZVPPall, with a frozen core, and without the empty natural orbitals that MP2 and HSE06 hardly fill. MP2 adds those orbitals and the step to x2c-QZVPPall with diffuse functions, without extrapolating. Whatever the cluster leaves out, such as most of a molecule's binding by dispersion, stays the hybrid's. As a test of the cut, the change from r²SCAN+rVV10 to HSE06-D3(BJ) in the reaction energy differs by 0.03 eV between cluster and slab, or 7% of that value. In six steps of deposition, ωB97M-V's values on a cluster lay a mean 0.07 eV (6%) from its values on the whole slab in our DFT code, mostly binding more, and 0.19 eV (25%) for one adsorption.", "zero_point_terms": "They are harmonic, from the vibrations of 11 atoms at and around the reacting bonds, with all the others held. DFT's are from central differences of 0.03 Å, which soften the turning of an X–H, so that a free H₂'s or HF's reads up to about 200i cm⁻¹. "}, "known_errors": ["Where 17 saddles from the same search were set against experiments, mostly for small molecules on silicon and metals, r²SCAN+rVV10's energy from the gas was off by 0.38 eV on average (70% of their mean size), and too low in 16. Against seven measured activation energies of eliminations from silanes, halodisilanes and germanes in the gas, r²SCAN+rVV10 with zero-point terms was off by 0.18 eV on average (8%), and missed our mark on the changes between like reactions (0.28 eV off, or about 100% of their mean size). On those molecules ωB97M-V (7%) and CCSD(T) (5%) met our marks. The highest step of one atom's removal didn't predict the measured activation energies of eight whole etches of Si and SiO₂, and missed our mark. Three of those, all by halogens or their atoms, had a stage for which no path to a stable product was found, and the other five were off by 0.8 eV on average (about 80%). These checks, and any counts of repeated searches, are from calculations in our DFT code, another code. The quickest 26 of 28 steps that were searched afresh in both codes had the same sort of outcome, though in one a search found only a part of the path. Their r²SCAN+rVV10 barriers and other energies differed by a mean 0.018 eV (under 2%), and by at most 0.05 eV but for two reaction energies (0.13 and 0.28 eV), whose searches probably found different products. The other 2 weren't compared.", "In a random 44 steps with a whole barrier, a harder search from another seed moved that by a mean 0.04 eV (3%), and lowered no highest saddle by over 0.05 eV, but in two it found only a barrier 0.3 or 0.5 eV (5 or 48%) higher. Of eight with a partial or stray path, it lowered one by 1.05 eV (75% of those barriers' mean). Of 11 with no barrier, it gave a saddle in one. ", "Energies are electronic ones, extrapolated to no smearing, with no zero-point, thermal or entropy terms and no spin–orbit coupling. They hold for this slab and coverage, and the slab's size wasn't varied for this case.", "A lower adsorbed form may still lie nearby. "], "doubts": ["Some of these results are doubtful; see the notes after them."], "reacting_bonds": {"mechanism_searched": "The reacting Zr atom gains F, and the O atom from which it parts gains H. The proton goes by way of H₂O, which takes it and gives up one of its own.", "site_and_mechanism": "by a relay", "bonds_to_form": ["Zr81–F113", "O115–H114", "O105–H116"], "bonds_to_break": ["F113–H114", "O115–H116", "Zr81–O105"]}, "outcome": "One saddle was found on the path. The step's largest rise is from the path's start to the products apart.", "values": [{"quantity": "barrier, for a later part of the step", "definition": "The energy of the saddle less that of the path's start.", "eV": {"r²SCAN+rVV10": 0.6, "CCSD(T) on a cluster": 0.58, "HSE06-D3(BJ)": 0.5, "rev-vdW-DF2": 0.54, "RPBE": 0.3, "ωB97M-V on a cluster": 0.58}, "agreement": "The slab's 3 methods with dispersion span 0.10 eV, or 17% of r²SCAN+rVV10's value.", "zero_point_term_to_add_eV": {"r²SCAN+rVV10": -0.04}}, {"quantity": "saddle's energy from the gas, for a later part of the step", "definition": "The energy of the saddle less that of the reactants apart. It's negative where the saddle lies below the gas's level.", "eV": {"r²SCAN+rVV10": -1.62, "CCSD(T) on a cluster": -1.48, "HSE06-D3(BJ)": -1.54, "rev-vdW-DF2": -1.49, "RPBE": -1.17, "ωB97M-V on a cluster": -1.54}, "agreement": "The slab's 3 methods with dispersion agree on the sign, and span 0.13 eV, or 8% of r²SCAN+rVV10's value. RPBE, without dispersion, has the same sign as r²SCAN+rVV10.", "zero_point_term_to_add_eV": {"r²SCAN+rVV10": 0.21}}, {"quantity": "reverse barrier, for a part of the step", "definition": "The energy of the saddle less that of the path's end.", "eV": {"r²SCAN+rVV10": 0.04, "CCSD(T) on a cluster": 0.03, "HSE06-D3(BJ)": 0.04, "rev-vdW-DF2": 0.06, "RPBE": 0.11, "ωB97M-V on a cluster": 0.02}, "agreement": "The slab's 3 methods with dispersion span 0.02 eV.", "zero_point_term_to_add_eV": {"r²SCAN+rVV10": -0.01}}, {"quantity": "largest rise", "definition": "Each method's own largest rise from one state to a later one, between the reactants and the products, among the states that it calculated. In r²SCAN+rVV10 it's from the path's start to the products apart.", "eV": {"r²SCAN+rVV10": 1.71, "CCSD(T) on a cluster": 1.58, "HSE06-D3(BJ)": 1.53, "rev-vdW-DF2": 1.53, "RPBE": 0.78, "ωB97M-V on a cluster": 1.59}, "agreement": "The slab's 3 methods with dispersion span 0.18 eV, or 11% of r²SCAN+rVV10's value.", "zero_point_term_to_add_eV": {"r²SCAN+rVV10": -0.22}}, {"quantity": "adsorption energy", "definition": "The energy of the adsorbed complex less that of the reactants apart. It's negative where the gas binds, before it reacts. Only places near the reacting sites were searched.", "eV": {"r²SCAN+rVV10": -1.45, "CCSD(T) on a cluster": -1.22, "HSE06-D3(BJ)": -1.23, "rev-vdW-DF2": -1.25, "RPBE": -0.58, "ωB97M-V on a cluster": -1.29}, "agreement": "The slab's 3 methods with dispersion agree on the sign, and span 0.22 eV, or 15% of r²SCAN+rVV10's value. RPBE, without dispersion, has the same sign as r²SCAN+rVV10.", "zero_point_term_to_add_eV": {"r²SCAN+rVV10": 0.19}}, {"quantity": "reaction energy", "definition": "The energy of the products apart less that of the reactants apart. It's negative where the step releases energy. The surface after was relaxed from this path's end, and may not be in its lowest form.", "eV": {"r²SCAN+rVV10": -0.51, "CCSD(T) on a cluster": -0.49, "HSE06-D3(BJ)": -0.51, "rev-vdW-DF2": -0.5, "RPBE": -0.69, "ωB97M-V on a cluster": -0.53}, "agreement": "The slab's 3 methods with dispersion agree on the sign, and span 0.01 eV, or 2% of r²SCAN+rVV10's value. RPBE, without dispersion, has the same sign as r²SCAN+rVV10.", "zero_point_term_to_add_eV": {"r²SCAN+rVV10": 0.02}}, {"quantity": "reaction energy before anything leaves", "definition": "The energy of the path's end less that of the reactants apart.", "eV": {"r²SCAN+rVV10": -1.66, "CCSD(T) on a cluster": -1.52, "HSE06-D3(BJ)": -1.58, "rev-vdW-DF2": -1.56, "RPBE": -1.28, "ωB97M-V on a cluster": -1.57}, "agreement": "The slab's 3 methods with dispersion agree on the sign, and span 0.10 eV, or 6% of r²SCAN+rVV10's value. RPBE, without dispersion, has the same sign as r²SCAN+rVV10.", "zero_point_term_to_add_eV": {"r²SCAN+rVV10": 0.22}}, {"quantity": "desorption energy of what leaves", "definition": "The energy of the products apart less that of the path's end. It includes the surface's relaxation afterwards, and no barrier to it was searched for.", "eV": {"r²SCAN+rVV10": 1.15, "CCSD(T) on a cluster": 1.03, "HSE06-D3(BJ)": 1.07, "rev-vdW-DF2": 1.06, "RPBE": 0.59, "ωB97M-V on a cluster": 1.04}, "agreement": "The slab's 3 methods with dispersion agree on the sign, and span 0.09 eV, or 8% of r²SCAN+rVV10's value. RPBE, without dispersion, has the same sign as r²SCAN+rVV10.", "zero_point_term_to_add_eV": {"r²SCAN+rVV10": -0.19}}], "notes": ["A separate search over sites and conformers found no product of this equation alone that lies more than 0.05 eV below this path's.", "No rate is given, since the barrier or the vibrations that were calculated don't support one."], "states": {"about": "All of these are r²SCAN+rVV10's, unless a key names another method. An atom's number is its place in the cell, and a bonded neighbour is any atom within about 1.3 times the sum of the covalent radii, which at a saddle can be a mere contact. Energies count from the surface before the step, with any arriving gas far away. An imaginary wavenumber is from DFT's curvature along a direction that the optimiser's model gave, so its size is roughly a lower limit. Stiff vibrations are the harmonic ones above 1300 cm⁻¹, of the atoms around the reacting bonds alone. A slab's gap and edges are those of the whole thin slab at its k-points, surface states and underside included, so they aren't the material's own. Where a molecule has no bound empty level, its LUMO is a state of its box. The dipole is the whole cell's, and is positive where its positive end is on top. Bader's charges are from VASP's smooth valence density, in basins that critic2 found, and in tests lay up to 0.23 e from those of our DFT code (about 6% of Si's, and 10% of H's). ", "in_order": [{"state": "the surface before the step", "is": "a minimum", "lengths_Å": {"Zr81–O105": 1.97}, "stiff_vibrations_per_cm": [3749], "bonded_neighbours_Å": {"Zr81": "O57 1.94, O78 1.95, O85 1.97, O105 1.97", "O105": "H109 0.97, Zr81 1.97"}, "bader_charges_e": {"Zr81": 2.63, "O105": -1.32}, "gap_eV": {"r²SCAN+rVV10": 6.32, "HSE06-D3(BJ)": 7.52}, "band_edges_from_the_vacuum_eV": {"r²SCAN+rVV10": {"highest_filled": -8.2, "lowest_empty": -1.87}, "HSE06-D3(BJ)": {"highest_filled": -9.06, "lowest_empty": -1.54}}, "dipole_e_Å": 0.0}, {"state": "the first arriving gas", "is": "a molecule of HF", "lengths_Å": {"F113–H114": 0.92}, "stiff_vibrations_per_cm": [4055], "bonded_neighbours_Å": {"F113": "H114 0.92", "H114": "F113 0.92"}, "bader_charges_e": {"F113": -0.77, "H114": 0.77}, "homo_lumo_gap_eV": {"r²SCAN+rVV10": 9.72, "HSE06-D3(BJ)": 10.73}}, {"state": "the second arriving gas", "is": "a molecule of H₂O", "lengths_Å": {"O115–H116": 0.96}, "stiff_vibrations_per_cm": [1629, 3778, 3882], "bonded_neighbours_Å": {"O115": "H116 0.96, H117 0.96", "H116": "O115 0.96"}, "bader_charges_e": {"O115": -1.25, "H116": 0.62}, "homo_lumo_gap_eV": {"r²SCAN+rVV10": 7.19, "HSE06-D3(BJ)": 7.95}}, {"state": "the adsorbed complex", "is": "a minimum off the path, the lowest that was found with the gas whole, which may lie at another site", "energy_eV": -1.45, "lengths_Å": {"O115–H114": 1.3, "F113–H114": 1.07, "O115–H116": 0.98, "F113–Zr81": 2.24, "H114–Zr81": 2.74}, "stiff_vibrations_per_cm": [1460, 1596, 1816, 3516, 3568, 3709], "bonded_neighbours_Å": {"Zr81": "O78 1.97, O85 1.97, O57 1.99, O105 2.00, F113 2.24", "F113": "H114 1.07, Zr81 2.24", "H114": "F113 1.07", "O115": "H117 0.98, H116 0.98", "H116": "O115 0.98"}, "bader_charges_e": {"Zr81": 2.7, "F113": -0.78, "H114": 0.73, "O115": -1.28, "H116": 0.68, "sum over the atoms from the gas": 0.01}, "gap_eV": {"r²SCAN+rVV10": 6.11, "HSE06-D3(BJ)": 7.11}, "dipole_e_Å": 0.1}, {"state": "the path's start", "is": "a minimum", "energy_eV": -2.22, "lengths_Å": {"Zr81–F113": 2.0, "O115–H114": 0.98, "O105–H116": 1.0, "F113–H114": 1.78, "O115–H116": 1.62, "Zr81–O105": 2.26}, "stiff_vibrations_per_cm": [1618, 1683, 3024, 3208, 3555, 3834], "bonded_neighbours_Å": {"Zr81": "O78 1.94, O85 1.95, O57 2.01, O105 2.26, F113 2.00", "O105": "H109 0.99, H116 1.00, Zr81 2.26", "F113": "Zr81 2.00", "H114": "O115 0.98", "O115": "H117 0.96, H114 0.98", "H116": "O105 1.00"}, "bader_charges_e": {"Zr81": 2.71, "O105": -1.4, "F113": -0.76, "H114": 0.7, "O115": -1.3, "H116": 0.71, "sum over the atoms from the gas": -0.01}, "gap_eV": {"r²SCAN+rVV10": 6.48, "HSE06-D3(BJ)": 7.45}, "dipole_e_Å": 0.36}, {"state": "the saddle", "is": "a saddle", "energy_eV": -1.62, "lengths_Å": {"Zr81–F113": 1.95, "O115–H114": 0.97, "O105–H116": 0.98, "F113–H114": 1.85, "O115–H116": 1.77, "Zr81–O105": 3.65}, "angles_deg": {"H114–F113–Zr81": 162, "O105–Zr81–F113": 54, "F113–H114–O115": 148, "H116–O115–H114": 91, "O115–H116–O105": 167, "Zr81–O105–H116": 97}, "stiff_vibrations_per_cm": [1623, 1676, 3439, 3638, 3671, 3846], "bonded_neighbours_Å": {"Zr81": "O85 1.92, O78 1.94, O57 1.96, F113 1.95", "O105": "H109 0.97, H116 0.98", "F113": "Zr81 1.95", "H114": "O115 0.97", "O115": "H117 0.96, H114 0.97", "H116": "O105 0.98"}, "bader_charges_e": {"Zr81": 2.67, "O105": -1.34, "F113": -0.74, "H114": 0.66, "O115": -1.28, "H116": 0.68}, "gap_eV": {"r²SCAN+rVV10": 5.85, "HSE06-D3(BJ)": 7.17}, "dipole_e_Å": 0.17}, {"state": "the path's end", "is": "a minimum", "energy_eV": -1.66, "lengths_Å": {"Zr81–F113": 1.95, "O115–H114": 0.97, "O105–H116": 0.98, "F113–H114": 1.84, "O115–H116": 1.79, "Zr81–O105": 4.3}, "stiff_vibrations_per_cm": [1626, 1688, 3468, 3661, 3673, 3848], "bonded_neighbours_Å": {"Zr81": "O85 1.93, O78 1.94, O57 1.95, F113 1.95", "O105": "H109 0.97, H116 0.98", "F113": "Zr81 1.95", "H114": "O115 0.97", "O115": "H117 0.96, H114 0.97", "H116": "O105 0.98"}, "bader_charges_e": {"Zr81": 2.67, "O105": -1.29, "F113": -0.74, "H114": 0.68, "O115": -1.32, "H116": 0.67}, "gap_eV": {"r²SCAN+rVV10": 5.91, "HSE06-D3(BJ)": 7.23}, "dipole_e_Å": 0.16}, {"state": "the surface after the step", "is": "a minimum", "lengths_Å": {"Zr81–F113": 1.92}, "bonded_neighbours_Å": {"Zr81": "F113 1.92, O85 1.94, O57 1.95, O78 1.95", "F113": "Zr81 1.92"}, "bader_charges_e": {"Zr81": 2.67, "F113": -0.71}, "gap_eV": {"r²SCAN+rVV10": 6.46, "HSE06-D3(BJ)": 7.64}, "band_edges_from_the_vacuum_eV": {"r²SCAN+rVV10": {"highest_filled": -8.23, "lowest_empty": -1.77}, "HSE06-D3(BJ)": {"highest_filled": -9.1, "lowest_empty": -1.46}}, "dipole_e_Å": -0.02}, {"state": "the first leaving gas", "is": "a molecule of H₂O", "lengths_Å": {"O105–H116": 0.96}, "stiff_vibrations_per_cm": [1633, 3778, 3881], "bonded_neighbours_Å": {"O105": "H109 0.96, H116 0.96", "H116": "O105 0.96"}, "bader_charges_e": {"O105": -1.22, "H116": 0.61}, "homo_lumo_gap_eV": {"r²SCAN+rVV10": 7.2, "HSE06-D3(BJ)": 7.96}}, {"state": "the second leaving gas", "is": "a molecule of H₂O", "lengths_Å": {"O115–H114": 0.96}, "stiff_vibrations_per_cm": [1630, 3777, 3880], "bonded_neighbours_Å": {"H114": "O115 0.96", "O115": "H117 0.96, H114 0.96"}, "bader_charges_e": {"H114": 0.62, "O115": -1.23}, "homo_lumo_gap_eV": {"r²SCAN+rVV10": 7.2, "HSE06-D3(BJ)": 7.96}}]}, "structures": {"about": "Positions in Å of the reacting groups and the atoms that hold them, with the vacuum along +z. The minima and saddles are r²SCAN+rVV10's. The slab is periodic in its plane, so two bonded atoms may be printed a cell apart.", "the path's start": "O57 5.15 10.97 11.79; O78 3.38 13.21 12.51; Zr81 4.91 12.30 13.28; O85 6.46 13.41 12.90; O105 4.24 10.46 14.41; H109 4.51 9.54 14.15; F113 4.79 12.87 15.19; H114 4.66 11.88 16.66; O115 4.53 10.96 16.96; H116 4.31 10.52 15.41; H117 3.80 10.97 17.57", "the saddle": "O57 5.14 10.88 11.79; O78 3.40 13.20 12.50; Zr81 4.97 12.27 13.16; O85 6.43 13.49 12.88; O105 3.10 9.77 15.06; H109 3.66 9.10 14.64; F113 5.07 11.97 15.08; H114 4.87 11.22 16.76; O115 4.50 10.50 17.29; H116 3.51 9.96 15.93; H117 4.09 10.92 18.06", "the path's end": "O57 5.12 10.91 11.73; O78 3.39 13.27 12.48; Zr81 4.94 12.28 13.10; O85 6.43 13.49 12.91; O105 2.64 9.35 15.26; H109 3.35 8.90 14.77; F113 4.86 11.71 14.96; H114 4.61 10.97 16.63; O115 4.26 10.32 17.26; H116 3.08 9.63 16.09; H117 4.04 10.81 18.05"}, "notes_on_the_results": {"doubts": ["At the path's start F113–H114 and O115–H116 parted already. No saddle was located for that, and one may lie higher.", "One of the potential's lowest adsorbed complexes reacted as DFT relaxed it, by this step or another, so there may be a way with no barrier.", "At the saddle none of the step's own bonds is clearly forming or breaking: each is either well beyond a bond's length or little changed by the unstable mode, in which O105 moves most. So it's either a very loose saddle or that of another motion on the way, such as a group's turning. Values that rest on it are this path's, and a better path may lie lower."]}, "run_times": ["search for the step's paths with the learned potential PET-MAD and D3(BJ) (117 atoms): 5,612 s on 16 vCPUs (AMD EPYC).", "starts for a second search with the learned potential PET-MAD and D3(BJ) (117 atoms): 513 s on 8 vCPUs (AMD EPYC).", "searches for saddles and their ends with a learned potential, and not DFT (117 atoms): 71 s on one shared H100.", "single points on a second search's paths with the learned potential PET-MAD and D3(BJ) (117 atoms): 136 s on 4 vCPUs (AMD EPYC).", "search for the lowest product with the learned potential PET-MAD and D3(BJ), 2 runs (114 to 117 atoms): 329 to 404 s each on 16 vCPUs (AMD EPYC, Intel Xeon).", "first guesses at the step's saddles with the learned potential PET-MAD and D3(BJ) (114 atoms): 290 s on 16 vCPUs (Intel Xeon).", "relaxations with a learned potential, and not DFT (111 atoms): 20 s on one shared H100.", "checks of the proposed structures with the learned potential PET-MAD and D3(BJ) (114 atoms): 59 s on 8 vCPUs (AMD EPYC).", "search for adsorbed complexes with the learned potential PET-MAD and D3(BJ), 2 runs (117 atoms): 1,169 to 1,303 s each on 16 vCPUs (AMD EPYC).", "single points of a molecule or a capped cluster in HSE06-D3(BJ), ωB97M-V, r²SCAN+rVV10, in a triple-zeta basis, in PySCF, 10 runs (2 to 14 atoms): 9 to 151 s each on 8 vCPUs (AMD EPYC).", "CCSD(T) of a molecule or a capped cluster in a triple-zeta basis, with MP2 in a quadruple-zeta one, in PySCF, 6 runs (2 to 9 atoms): 6 to 133 s each on 8 vCPUs (AMD EPYC).", "CCSD(T) of a molecule or a capped cluster in a triple-zeta basis, with MP2 in a quadruple-zeta one, in PySCF, 4 runs (14 atoms): 435 to 521 s each on 16 vCPUs (AMD EPYC, Intel Xeon)."]}